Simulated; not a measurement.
{"formula": "(VO)3(AsO4)2·2H2O", "space_group": "P-1", "property": "refractive index and optical absorption", "method": {"name": "r²SCAN+U by independent particles, moved to HSE06's gap, without excitons, local fields, phonons or spin–orbit coupling", "program": "dft", "known_error": "We have no test on magnets, and in our tests on 54 other crystals with direct gaps over 1.2 eV, it missed the refractive index measured below the gap by 3% on average."}, "notes": ["The onsets share the error of HSE06's gap. In our tests on seven magnetic oxides of Ti or V, HSE06's gap was 0.9 to 2.2 eV wider than the measured one.", "Coordinates of k are in the reciprocal axes of the conventional cell.", "The remaining notes are on the crystal's structure and ground state.", "r²SCAN+U can choose the wrong magnetic order, or give one to a crystal that really has none.", "A U can give moments to a compound with one d electron that really has none, as it does the metal SrVO₃, and VO₂, whose ions really pair."], "caution": "Some of these results are doubtful; see the notes after them.", "values": {"refractive_index_at_long_wavelengths": 1.95, "electronic_permittivity": 3.82, "refractive_index_at_589_nm": 2.02, "refractive_index_at_589_nm_by_polarisation": {"at 50° from a": 1.88, "at 39° from c": 2.02, "at 28° from b": 2.16}, "birefringence_at_long_wavelengths": 0.23, "birefringence_at_589_nm": 0.282, "abbe_number": 16, "onset_of_direct_absorption_at_1_per_μm_eV": 3.11, "onset_above_band_gap_eV": 0.31, "onset_of_direct_absorption_at_10_per_μm_eV": 3.3, "direct_absorption_at_589_nm_per_μm": 0, "efficiency_of_an_ideal_solar_cell_0.5_μm_thick_by_direct_absorption_percent": 4.2}, "structure": {"cell": {"a": 5.124, "b": 7.85, "c": 12.37, "alpha": 72.38, "beta": 80.47, "gamma": 85.9}, "sites": [["V", "2i", 0.017, 0.181, 0.1646], ["V", "2i", 0.2505, 0.7251, 0.2619], ["V", "2i", 0.4796, 0.2906, 0.3202], ["H", "2i", 0.1953, 0.5175, 0.6025], ["H", "2i", 0.2292, 0.7091, 0.5106], ["H", "2i", 0.2571, 0.8026, 0.0017], ["H", "2i", 0.3296, 0.9867, 0.9011], ["As", "2i", 0.1834, 0.3714, 0.886], ["As", "2i", 0.3292, 0.1311, 0.6097], ["O", "2i", 0.1137, 0.2777, 0.6535], ["O", "2i", 0.1198, 0.6739, 0.1334], ["O", "2i", 0.1643, 0.9879, 0.172], ["O", "2i", 0.18, 0.3451, 0.0265], ["O", "2i", 0.2287, 0.6427, 0.5917], ["O", "2i", 0.2491, 0.5903, 0.8147], ["O", "2i", 0.256, 0.9141, 0.6891], ["O", "2i", 0.2563, 0.2532, 0.2485], ["O", "2i", 0.2741, 0.8631, 0.9184], ["O", "2i", 0.3215, 0.1496, 0.4724], ["O", "2i", 0.3337, 0.5162, 0.3305], ["O", "2i", 0.3631, 0.8326, 0.3712], ["O", "2i", 0.4074, 0.2244, 0.8465]], "relaxed_in": "r²SCAN+U (U = 1 eV on V)", "starting_structure": "a calculated one from the Materials Project"}, "ground_state": {"method": "r²SCAN+U", "program": "dft", "energy_above_hull_meV_per_atom": 0, "magnetic_order": "ferromagnetic", "kind_of_order_is_decided_in_this_method": false}, "notes_on_the_results": {"notes": ["Every transition is moved up by 1.54 eV, which makes the least direct gap 2.79 eV, as in HSE06. That is also its band gap.", "The transition across r²SCAN+U's least direct gap, at the zone-boundary point k = (0.5, 0, 0), is forbidden or nearly so: its Kane energy 2|p|²/m is under 0.01 eV. The first transition at that point whose mean Kane energy is 1 eV or more lies 2.97 eV higher.", "Direct absorption that is under 1 per μm, but can still matter in a thick piece, begins at the least direct gap of 2.79 eV.", "Some polarisation reaches 1 per μm at 2.98 eV, and at 3.17 eV all of them do, a spread of 0.19 eV. The first polarisation lies at 34° from b and the last at 24° from c, 70° apart. In between, the strongest absorption falls back to 1.2 per μm, at 3.08 eV.", "Up to 10 eV, the mean ε₂, smoothed by 0.1 eV, has peaks of 1.1 at 3.4 eV, 1.7 at 4.0 eV and 3.8 at 7.8 eV.", "Sunlight (AM1.5G) offers 3.2 mA/cm² above the band gap of 2.79 eV, of which a film 500 nm thick on a mirror, with no reflection at its front, absorbs 1.8. With only the radiative loss of a perfect absorber with that gap, a film's efficiency would be 4.2%. That is as uncertain as the absorption near the edge.", "The shift exceeds the gap that it corrects, so the strength of the absorption near the edge is uncertain. Where that absorption is strong, the index is uncertain too, even at long wavelengths. In a magnet one shift for all transitions is crude, and those within an ion's own shell, which colour many such crystals, are missing.", "The remaining notes are on the crystal's structure and ground state.", "The magnetic order is undecided, since the lowest states are too close to rank with confidence.", "The gap depends on the order: in r²SCAN+U and on the same k-points, another state, with opposed spins and no net moment, has a gap that is 0.11 eV wider."]}, "run_times": {"this_property": ["HSE06 single point with band energies (44 atoms, 20 k-points, bands at 6 k-points, spin-polarised): 2.0 min on 16 vCPUs (AMD EPYC).", "r²SCAN+U single point with independent-particle optics (44 atoms, 96 k-points, 295 bands, k·p interpolation between the k-points, spin-polarised): 3.5 min on 16 vCPUs (AMD EPYC).", "r²SCAN+U single point with independent-particle optics (44 atoms, 96 k-points, 1 k-point for the optics, 84 empty bands, spin-polarised): 2.7 min on 16 vCPUs (AMD EPYC).", "Together these used 2.2 vCPU-hours."]}}